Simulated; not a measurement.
{"formula": "Y4(Te4O10)(SO4)4", "space_group": "P-1", "property": "refractive index and optical absorption", "method": {"name": "r²SCAN by independent particles, moved to HSE06's gap, without excitons, local fields, phonons or spin–orbit coupling", "program": "dft", "known_error": "In our tests on 54 crystals with direct gaps over 1.2 eV, it missed the refractive index measured below the gap by 3% on average, while Abbe numbers were about a quarter too high, and absorption near the edge was often only half the measured."}, "notes": ["Local fields, which are strong in a molecule or a molecular ion, would lower the index most along its bonds, and can halve the birefringence. If p, d or f levels of Te form a band edge, spin–orbit coupling mixes them, which can brighten a weak or forbidden transition, though not one that parity forbids, and can shrink the spread between polarisations.", "Coordinates of k are in the reciprocal axes of the conventional cell.", "The remaining notes are on the crystal's structure and ground state.", "The gap in r²SCAN is typically 20 to 30% too narrow, by our tests."], "values": {"refractive_index_at_long_wavelengths": 1.77, "electronic_permittivity": 3.12, "refractive_index_at_589_nm": 1.79, "refractive_index_at_589_nm_by_polarisation": {"at 29° from b": 1.74, "at 19° from a": 1.8, "at 13° from c": 1.84}, "birefringence_at_long_wavelengths": 0.089, "birefringence_at_589_nm": 0.101, "abbe_number": 40, "onset_of_direct_absorption_at_1_per_μm_eV": 5.25, "onset_above_band_gap_eV": 0.11, "onset_of_direct_absorption_at_10_per_μm_eV": 5.4, "direct_absorption_at_589_nm_per_μm": 0, "efficiency_of_an_ideal_solar_cell_0.5_μm_thick_by_direct_absorption_percent": 0.0}, "structure": {"cell": {"a": 5.409, "b": 8.323, "c": 13.387, "alpha": 88.66, "beta": 87.47, "gamma": 72.68}, "sites": [["Y", "2i", 0.0947, 0.2302, 0.3794], ["Y", "2i", 0.235, 0.2239, 0.8737], ["Te", "2i", 0.4484, 0.5724, 0.3626], ["Te", "2i", 0.458, 0.4465, 0.1157], ["S", "2i", 0.1115, 0.0852, 0.1261], ["S", "2i", 0.2688, 0.0786, 0.6213], ["O", "2i", 0.0487, 0.1886, 0.2176], ["O", "2i", 0.1069, 0.9788, 0.8939], ["O", "2i", 0.1316, 0.588, 0.1318], ["O", "2i", 0.1472, 0.1652, 0.7137], ["O", "2i", 0.1543, 0.9458, 0.5967], ["O", "2i", 0.154, 0.1965, 0.0439], ["O", "2i", 0.2204, 0.2065, 0.5396], ["O", "2i", 0.2581, 0.5638, 0.5781], ["O", "2i", 0.3087, 0.4033, 0.3314], ["O", "2i", 0.3498, 0.9449, 0.1393], ["O", "2i", 0.3918, 0.4065, 0.9623], ["O", "2i", 0.4114, 0.4202, 0.773], ["O", "2i", 0.45, 0.9922, 0.3669]], "relaxed_in": "r²SCAN", "starting_structure": "a guess, made by putting other elements into another crystal's structure, and relaxing or resizing it with learned potentials"}, "ground_state": {"method": "r²SCAN", "program": "dft", "energy_above_hull_meV_per_atom": 0, "magnetic_order": "none"}, "notes_on_the_results": {"notes": ["Every transition is moved up by 0.91 eV, which makes the least direct gap 5.14 eV, as in HSE06. That is also its band gap, to within 0.02 eV.", "The transition across r²SCAN's least direct gap, at a point near k = (0.44, 0.29, −0.02), is weak: its Kane energy 2|p|²/m is 0.02 eV, as a mean over polarisations. The first transition at that point whose mean Kane energy is 1 eV or more lies 1.17 eV higher.", "Some polarisation reaches 1 per μm at 5.21 eV, and at 5.64 eV all of them do, a spread of 0.43 eV. The first polarisation lies nearly perpendicular to the ab plane and the last nearly perpendicular to the ac plane, 83° apart.", "Up to 12 eV, the mean ε₂, smoothed by 0.1 eV, has peaks of 2.6 at 6.8 eV, 3.1 at 8.9 eV and 3.6 at 11.3 eV.", "The onsets share the error of HSE06's gap. In our tests on crystals other than halides to which it gave 4 to 6 eV, HSE06 missed 14 measured band gaps by 0.4 eV on average, nearly always too narrow, and 28 edges of absorption by as much, either way."]}, "run_times": {"this_property": ["HSE06 single point with band energies (38 atoms, 16 k-points, bands at 7 k-points): 40 s on 32 vCPUs (AMD EPYC).", "r²SCAN single point with independent-particle optics (38 atoms, 30 k-points, 284 bands, k·p interpolation between the k-points): 77 s on 16 vCPUs (AMD EPYC).", "r²SCAN single point with independent-particle optics (38 atoms, 30 k-points, 1 k-point for the optics, 88 empty bands): 31 s on 16 vCPUs (AMD EPYC).", "Together these used 50 vCPU-minutes."]}}